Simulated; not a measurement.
{"conductor": "Cu (fcc)", "grain_boundary": "asymmetric 52.2° boundary (3 -4 0)/(2 -11 10) (Σ75)", "guest": "Cl", "series": ["Cl at the asymmetric 52.2° boundary (3 -4 0)/(2 -11 10) (Σ75) of Cu (fcc)", "2.09 guests per nm² at the asymmetric 52.2° boundary (3 -4 0)/(2 -11 10) (Σ75) of Cu (fcc)"], "method_of_the_energies": "Plane-wave PAW DFT in our DFT code, at 0 K, without vibrations or spin–orbit coupling. The periodic cell has 255 atoms, and two boundaries about 16 Å apart, which an inversion makes alike. r²SCAN relaxed its atoms (to 0.015 eV/Å, on a coarser mesh, and without the program's test for saddles) and its third vector. The energies are single points on a mesh of 20 k-points in the whole zone, in a single layer along the normal, with a Gaussian smearing of 0.15 eV extrapolated to none, and with the search for lower electronic states on. Those in PBEsol and RPBE are on r²SCAN's structures, scaled evenly to each method's own bulk volume. The plane waves fade out smoothly around 540 eV in r²SCAN, 510 eV in PBEsol and 510 eV in RPBE. The segregation energy is the mean cost of moving a guest to the boundary from the perfect crystal, so a negative one favours the boundary. In the perfect crystal the guest has the lowest of 4 forms that r²SCAN relaxed, in holes that a learned potential proposed or in an atom's place. That cell is fixed, and has 144 sites and 78 k-points. Any of the host's atoms that are gained or lost count at the bulk's energy. The clean boundary has the same cutoffs and k-points.", "method_of_the_resistance": "Landauer transmission at zero bias between two semi-infinite perfect crystals, from plane-wave PAW DFT in our DFT code, in r²SCAN, PBEsol and LAK (the meta-GGA of Lebeda, Aschebrock and Kümmel), all on one structure. The junction's potential comes from a slab of 381 atoms, with about 15 Å or more of each crystal, k-points that span 38 Å or more, a Gaussian smearing of 0.1 eV and no search for lower electronic states. Each crystal's potential comes from a bulk run of its own. The plane waves fade out smoothly around 540 eV in r²SCAN, 510 eV in PBEsol and 570 eV in LAK. The conductance per area, G, is averaged over the electrons' energies at 300 K, with the atoms at rest, and is summed over 62 inequivalent k-points in r²SCAN, on a fixed mesh of 12×10. With G₁ and G₂ the perfect crystals' ballistic conductances, the specific resistance is 1/G − (1/G₁ + 1/G₂)/2, a formula that takes the arriving electrons' directions to be randomised. 1 fΩ m² is 10⁻¹⁵ Ω m². The junction is one boundary of the periodic cell, cut midway to the next on each side, and not relaxed again. The program's second, refined self-consistent run was left out.", "structure_found_by": "The clean boundary is the lowest that r²SCAN relaxed after a search on learned potentials. Each of its repeats was given 2 guests. 2 independent searches, and one more from their best, made 3,242 trials on the learned NEP89 and PET-MAD-XS, many with annealing, that varied the guests' places and the host's atoms. The learned PET-MAD ranked the best, and another learned potential annealed the lowest again. r²SCAN relaxed 7 candidates, and this is the lowest that ended soundly, as the relaxation's mesh ranked them. No larger repeat was tried, and the search kept the boundary to a layer about 10 Å thick. The host could rebuild, so the added resistance includes any change of the host's own form, and the segregation energy any gain that the clean boundary's search had missed.", "tests": "For three lone O and C atoms at such boundaries in Ru and Cu, finer meshes at the boundary changed the segregation energy by at most 0.025 eV (2.5%). A finer sum over k-points, with 15 Å of each crystal in place of 11, changed the added resistance by at most 3% of itself. Thicker grains weren't tested with a guest. Without one, grains about 1.7 times as thick changed the resistance by 7% in MoSi2, by 4% in Cu and by under 2% in seven other conductors. On 15 ordered grain boundaries in 11 conductors, 25 Å of each crystal in the slab changed the resistance by at most 0.5%. As a second code, SIESTA with TBtrans repeated 21 of our smaller general boundaries and faults in PBEsol, on the same structures and by the same formula. Of those, 9 had guests, and all were drawn at random. Our DFT code's whole resistance differed from SIESTA's by a median 0.9%, and by at most 19%.", "lab_check": "We found no usable measurement of what a known amount of an impurity adds to a boundary's resistance. On elemental metals' clean boundaries this method missed its lab check, as in earlier studies, since real polycrystals resisted up to several times as much. These energies haven't been compared with measurements.", "geometry": {"chosen": "At random, from the boundaries with unlike planes on the two sides that fit a small periodic cell, are turned by over 15° and lie over 10° from a symmetric one, leaving out those near Σ3 to Σ11. It stands for a general boundary, but isn't a draw from a real film's.", "lower grain": {"plane": "(3 -4 0)", "along_x": "[4 3 1]"}, "upper grain": {"plane": "(2 -11 10)", "along_x": "[5 0 -1]"}, "disorientation_deg": 52.2, "that_smallest_equivalent_rotation's_axis_from_the_boundary's_normal_deg": 90, "sigma": 75, "largest_strain_of_either_grain_in_the_plane_percent": 0.0, "r²SCAN_lattice_constants_A": [3.576, 3.576, 3.576]}, "doubts": ["Some of these results are doubtful; see the notes after them."], "guests_per_nm2": 2.09, "segregation_energy_eV": {"r²SCAN": -1.69, "PBEsol": -1.49, "RPBE": -1.45}, "resistance": {"r²SCAN": {"specific_resistance_fOhm_m2": 0.43, "conductance_per_fOhm_m2": 0.7775, "perfect_crystal's_ballistic_conductance_per_fOhm_m2": 1.17, "percent_of_channels_reflected": 33.4, "percent_that_must_reflect_for_want_of_a_channel_at_the_same_wavevector_of_this_cell": 3.0, "change_in_the_resistance_on_every_other_k_point_percent": 0.0}, "PBEsol": {"specific_resistance_fOhm_m2": 0.42, "conductance_per_fOhm_m2": 0.7843, "perfect_crystal's_ballistic_conductance_per_fOhm_m2": 1.17, "percent_of_channels_reflected": 32.9, "percent_that_must_reflect_for_want_of_a_channel_at_the_same_wavevector_of_this_cell": 3.0, "change_in_the_resistance_on_every_other_k_point_percent": -0.1}, "LAK": {"specific_resistance_fOhm_m2": 0.441, "conductance_per_fOhm_m2": 0.7699, "perfect_crystal's_ballistic_conductance_per_fOhm_m2": 1.17, "percent_of_channels_reflected": 34.0, "percent_that_must_reflect_for_want_of_a_channel_at_the_same_wavevector_of_this_cell": 3.0, "change_in_the_resistance_on_every_other_k_point_percent": -0.2}}, "its_range_across_methods_as_percent_of_their_mean": 5.1, "resistivity_that_one_such_boundary_across_a_line_every_10_nm_would_add_uOhm_cm": {"r²SCAN": 4.3, "PBEsol": 4.2, "LAK": 4.41}, "the_clean_boundary": {"r²SCAN_energy_J_m2": 0.93, "specific_resistance_fOhm_m2": {"r²SCAN": 0.196, "PBEsol": 0.195, "LAK": 0.202}}, "added_resistance": {"fOhm_m2": {"r²SCAN": 0.234, "PBEsol": 0.224, "LAK": 0.24}, "as_percent_of_the_clean": {"r²SCAN": 119.6, "PBEsol": 115.0, "LAK": 118.7}, "agreement": "Every method has the resistance rise.", "fOhm_m2_on_every_other_k_point": {"r²SCAN": 0.231, "PBEsol": 0.221, "LAK": 0.237}}, "the_boundary": {"about": "In r²SCAN, against the perfect crystal with as many atoms. An atom is disturbed if its dozen or so nearest neighbours lie, as a root mean square, over 0.25 Å from their places on either side. Those counts, the distances and the holes are of the host's atoms alone. A guest's neighbours reach to 1.25 times its shortest bond to another element, allowing for the atoms' sizes.", "guests": [{"height_over_the_boundary's_plane_A": 0.4, "neighbours_A": [["Cu", 2.39], ["Cu", 2.42], ["Cu", 2.46], ["Cu", 2.47], ["Cu", 2.74], ["Cu", 2.77]], "Voronoi_volume_A3": 15.8, "Bader_charge_e": -0.6}, {"height_over_the_boundary's_plane_A": 0.6, "neighbours_A": [["Cu", 2.3], ["Cu", 2.41], ["Cu", 2.44], ["Cu", 2.55], ["Cu", 2.56], ["Cu", 2.69]], "Voronoi_volume_A3": 14.9, "Bader_charge_e": -0.61}], "the_guest_in_the_bulk": {"sort": "in an atom's place", "neighbours_A": [["Cu", 2.61], ["Cu", 2.61], ["Cu", 2.61], ["Cu", 2.61], ["Cu", 2.61], ["Cu", 2.61], ["Cu", 2.62], ["Cu", 2.62], ["Cu", 2.62], ["Cu", 2.62], ["Cu", 2.62], ["Cu", 2.62]], "Voronoi_volume_A3": 12.6, "Bader_charge_e": -0.61}, "host's_atoms_gained_by_each_repeat": 1, "with_the_guests": {"repeat's_area_A2": 95.9, "excess_volume_A3_per_A2": 0.66, "disturbed_atoms_per_nm2": 39.6, "thickness_of_their_layer_A": 6.7, "change_in_pairs_within_3.05_A_per_nm2": {"Cu–Cu": -27.1}, "shortest_distances_A": {"Cu–Cu": {"here": 2.3, "in_the_bulk": 2.53}}, "roomiest_hole's_distance_to_its_atoms_A": {"here": 2.67, "in_the_bulk": 1.79}}, "clean": {"repeat's_area_A2": 95.9, "excess_volume_A3_per_A2": 0.21, "disturbed_atoms_per_nm2": 38.6, "thickness_of_their_layer_A": 5.9, "change_in_pairs_within_3.05_A_per_nm2": {"Cu–Cu": -10.4}, "shortest_distances_A": {"Cu–Cu": {"here": 2.29, "in_the_bulk": 2.53}}, "roomiest_hole's_distance_to_its_atoms_A": {"here": 2.0, "in_the_bulk": 1.79}}}, "structure": {"repeat_in_the_plane_A": [[9.1162, 0.0, 0.0], [2.1037, 10.5187, 0.0]], "lower_crystal": {"fills_the_heights_below_A": -0.179, "vectors_A": [[0.7012, 3.5062, 0.0], [-8.415, 3.5062, 0.0], [-2.4544, 0.4909, 0.3576]], "atoms_A": [["Cu", 0.0, 0.0, 0.0]]}, "atoms_between_A": [["Cu", 0.704, 3.516, -0.011], ["Cu", 0.0, 0.0, 0.0], ["Cu", 1.4, 7.003, 0.011], ["Cu", 6.661, 0.491, 0.343], ["Cu", 8.055, 7.499, 0.35], ["Cu", 7.367, 4.005, 0.355], ["Cu", 4.208, 0.988, 0.709], ["Cu", 5.6, 7.984, 0.713], ["Cu", 4.911, 4.491, 0.716], ["Cu", 2.45, 4.981, 1.066], ["Cu", 1.756, 1.481, 1.081], ["Cu", 3.147, 8.472, 1.097], ["Cu", 8.411, 1.971, 1.394], ["Cu", 9.81, 8.966, 1.422], ["Cu", 9.112, 5.476, 1.446], ["Cu", 5.968, 2.471, 1.783], ["Cu", 7.346, 9.461, 1.789], ["Cu", 6.654, 5.956, 1.791], ["Cu", 4.897, 9.953, 2.136], ["Cu", 3.508, 2.964, 2.155], ["Cu", 4.194, 6.438, 2.156], ["Cu", 1.045, 3.454, 2.481], ["Cu", 2.46, 10.439, 2.5], ["Cu", 1.741, 6.929, 2.528], ["Cu", 6.989, 0.416, 2.816], ["Cu", 8.396, 7.427, 2.847], ["Cu", 7.719, 3.949, 2.879], ["Cu", 4.556, 0.945, 3.187], ["Cu", 5.931, 7.894, 3.207], ["Cu", 5.258, 4.426, 3.225], ["Cu", 2.783, 4.913, 3.585], ["Cu", 2.12, 1.427, 3.593], ["Cu", 3.491, 8.372, 3.608], ["Cu", 8.74, 1.889, 3.834], ["Cu", 10.152, 8.895, 3.906], ["Cu", 9.452, 5.418, 3.99], ["Cu", 7.669, 9.374, 4.285], ["Cu", 6.334, 2.421, 4.291], ["Cu", 7.004, 5.896, 4.313], ["Cu", 5.238, 9.899, 4.569], ["Cu", 4.501, 6.325, 4.698], ["Cu", 3.871, 2.938, 4.701], ["Cu", 1.347, 3.36, 4.936], ["Cu", 2.865, 10.355, 4.994], ["Cu", 2.062, 6.85, 5.099], ["Cu", 7.301, 0.323, 5.28], ["Cu", 8.715, 7.391, 5.363], ["Cu", 8.075, 3.901, 5.48], ["Cu", 4.889, 0.895, 5.619], ["Cu", 6.207, 7.826, 5.695], ["Cu", 5.632, 4.361, 5.741], ["Cu", 2.954, 4.765, 6.134], ["Cu", 3.827, 8.294, 6.157], ["Cu", 2.531, 1.498, 6.187], ["Cu", 9.015, 1.704, 6.192], ["Cu", 10.494, 8.892, 6.299], ["Cu", 9.699, 5.446, 6.621], ["Cu", 8.0, 9.454, 6.774], ["Cu", 6.648, 2.253, 6.809], ["Cu", 7.182, 5.909, 6.847], ["Cu", 5.553, 9.805, 6.919], ["Cu", 4.638, 6.114, 7.224], ["Cu", 1.186, 3.231, 7.376], ["Cu", 1.16, 0.021, 7.562], ["Cu", 4.453, 3.352, 7.572], ["Cu", 2.351, 6.871, 7.705], ["Cu", 4.89, 0.944, 8.007], ["Cu", 8.06, 4.014, 8.064], ["Cl", 7.937, 7.661, 8.404], ["Cu", 8.477, 1.635, 8.479], ["Cl", 10.649, 8.96, 8.592], ["Cu", 2.595, 4.668, 8.618], ["Cu", 5.497, 7.8, 8.738], ["Cu", 2.759, 2.065, 8.789], ["Cu", 5.949, 5.074, 8.985], ["Cu", 5.213, 10.212, 9.157], ["Cu", 6.303, 2.636, 9.243], ["Cu", 9.548, 5.637, 9.382], ["Cu", 6.69, 0.197, 9.436], ["Cu", 0.737, 3.218, 9.787], ["Cu", 3.908, 6.248, 9.898], ["Cu", 3.524, 8.707, 9.978], ["Cu", 1.053, 0.738, 9.999], ["Cu", 4.22, 3.674, 10.164], ["Cu", 4.58, 1.212, 10.416], ["Cu", 7.042, 9.238, 10.455], ["Cu", 7.358, 6.692, 10.506], ["Cu", 7.722, 4.232, 10.599], ["Cu", 8.06, 1.745, 10.882], ["Cu", 1.774, 7.195, 10.979], ["Cu", 10.522, 9.754, 11.01], ["Cu", 2.15, 4.767, 11.1], ["Cu", 2.485, 2.266, 11.329], ["Cu", 5.278, 7.757, 11.408], ["Cu", 4.904, 10.261, 11.508], ["Cu", 5.612, 5.255, 11.541], ["Cu", 5.968, 2.781, 11.775], ["Cu", 6.322, 0.239, 11.901], ["Cu", 8.784, 8.245, 11.952], ["Cu", 9.137, 5.761, 12.004], ["Cu", 9.481, 3.286, 12.255], ["Cu", 0.704, 0.779, 12.419], ["Cu", 3.158, 8.761, 12.456], ["Cu", 3.541, 6.284, 12.516], ["Cu", 3.874, 3.807, 12.703], ["Cu", 4.223, 1.295, 12.875], ["Cu", 6.683, 9.282, 12.93], ["Cu", 7.021, 6.788, 12.993], ["Cu", 7.378, 4.306, 13.161], ["Cu", 7.707, 1.811, 13.341], ["Cu", 10.165, 9.8, 13.435], ["Cu", 10.525, 7.297, 13.492], ["Cu", 1.766, 4.819, 13.644], ["Cu", 2.118, 2.327, 13.808], ["Cu", 4.568, 10.325, 13.931], ["Cu", 4.924, 7.82, 13.969], ["Cu", 5.276, 5.335, 14.108], ["Cu", 5.616, 2.844, 14.269], ["Cu", 5.966, 0.328, 14.38], ["Cu", 8.418, 8.324, 14.469], ["Cu", 8.774, 5.835, 14.579], ["Cu", 9.118, 3.351, 14.754], ["Cu", 0.352, 0.844, 14.857], ["Cu", 2.81, 8.846, 14.947], ["Cu", 3.166, 6.357, 15.059], ["Cu", 3.517, 3.871, 15.223], ["Cu", 3.869, 1.366, 15.344], ["Cu", 6.328, 9.361, 15.417], ["Cu", 6.671, 6.864, 15.539]], "upper_crystal": {"fills_the_heights_above_A": 15.619, "vectors_A": [[9.1162, 0.0, 0.0], [2.1037, 10.5187, 0.0], [0.3506, -2.5011, 0.1192]], "atoms_A": [["Cu", 6.668, 6.872, 15.559]]}}, "notes_on_the_results": {"doubts": ["The host has changed its form, which the added resistance includes. With the guests taken out again, r²SCAN relaxes it to 1.36 eV a repeat above the clean form, where it has 0.218 fΩ m² against the clean form's 0.196."]}, "run_times": ["search for the boundary's low forms, on the learned potentials NEP89, PET-MAD-XS and PET-MAD, 3 runs: 4,214 to 4,287 s each on 32 vCPUs (AMD EPYC).", "anneals by molecular dynamics, and relaxations with a learned potential, and not DFT (255 atoms): 619 s on one shared H100.", "r²SCAN relaxation of a form of the boundary, in our DFT code, 7 runs (251 to 255 atoms): 14 to 26 s each on one H100.", "r²SCAN single points of the grains' perfect crystals, in our DFT code, 2 runs (1 atoms): 8 to 14 s each on one H200.", "r²SCAN relaxation of the clean boundary, in our DFT code (249 atoms): 11 s on one H200.", "relaxations of the guest in the perfect crystal's holes, on the learned potential PET-MAD (145 atoms): 214 s on 32 vCPUs (AMD EPYC).", "r²SCAN relaxation of the guest in the perfect crystal, in our DFT code, 4 runs (144 to 145 atoms): 16 to 21 s each on one H200.", "r²SCAN single point of the perfect supercell, in our DFT code (144 atoms): 45 s on 16 vCPUs (AMD EPYC).", "r²SCAN single point of the guest in the perfect crystal, in our DFT code (144 atoms): 118 s on one H200.", "r²SCAN single point of the perfect supercell, in our DFT code (144 atoms): 127 s on one H200.", "PBEsol relaxation of the bulk, in our DFT code (1 atoms): 6 s on 16 vCPUs (AMD EPYC).", "PBEsol single point of the guest in the perfect crystal, in our DFT code (144 atoms): 52 s on one H200.", "PBEsol single point of the perfect supercell, in our DFT code (144 atoms): 35 s on one H200.", "RPBE relaxation of the bulk, in our DFT code (1 atoms): 6 s on 16 vCPUs (AMD EPYC).", "RPBE single point of the guest in the perfect crystal, in our DFT code (144 atoms): 60 s on one H200.", "RPBE single point of the perfect supercell, in our DFT code (144 atoms): 41 s on one H200.", "r²SCAN single point of the bicrystal with its guests, in our DFT code (255 atoms): 86 s on one H100.", "PBEsol single point of the bicrystal with its guests, in our DFT code (255 atoms): 41 s on one H100.", "PBEsol single points of the grains' perfect crystals, in our DFT code (1 atoms): 14 s on one H200.", "RPBE single point of the bicrystal with its guests, in our DFT code (255 atoms): 54 s on one H100.", "RPBE single points of the grains' perfect crystals, in our DFT code (1 atoms): 12 s on one H200.", "r²SCAN single point of the bicrystal, in our DFT code (249 atoms): 128 s on one H200.", "PBEsol single point of the bicrystal, in our DFT code (249 atoms): 43 s on one H200.", "RPBE single point of the bicrystal, in our DFT code (249 atoms): 45 s on one H200.", "r²SCAN transmission in our DFT code, 2 runs (379 to 381 atoms): 269 to 271 s each on one H100.", "PBEsol transmission in our DFT code (381 atoms): 267 s on one H100.", "LAK transmission in our DFT code (381 atoms): 311 s on one H100.", "r²SCAN transmission in our DFT code (378 atoms): 236 s on one H200.", "PBEsol transmission in our DFT code (378 atoms): 226 s on one H200.", "LAK transmission in our DFT code (378 atoms): 264 s on one H200.", "r²SCAN relaxation of the boundary with its guests taken out again, in our DFT code (251 atoms): 22 s on one H100."]}